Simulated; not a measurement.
{"formula": "RbSeH", "space_group": "P2_1/m", "property": "spin–orbit splittings at the band edges", "method": {"name": "r²SCAN with spin–orbit coupling", "program": "dft", "known_error": "In our tests on 11 semiconductors with no atom heavier than tellurium, r²SCAN's split-off energies were typically 5% under the measured ones (in Carrier and Wei, arXiv:cond-mat/0403409), while its gaps are usually too narrow, and its spin splittings have had only one test against measurement (Sakano et al., arXiv:1205.3005)."}, "notes": ["The bands, and so the gap, were made self-consistent with spin–orbit coupling, with no atom moved.", "The crystal has an inversion, which with time reversal keeps every level twofold, so no band's spins are split.", "The remaining notes are on the crystal's structure and ground state.", "The gap in r²SCAN+rVV10 is typically 20 to 30% too narrow, by our tests."], "structure": {"cell": {"a": 4.576, "b": 5.372, "c": 7.053, "beta": 102.83}, "sites": [["Rb", "2e", 0.2475, 0.25, 0.2557], ["H", "2e", 0.5398, 0.25, 0.8918], ["Se", "2e", 0.248, 0.25, 0.7527]], "relaxed_in": "r²SCAN+rVV10", "starting_structure": "a calculated one, made by putting other elements into a structure from the Materials Project or the Crystallography Open Database and relaxing it with the learned potential PET-OMat"}, "values": {"r²SCAN_gap_without_the_coupling_eV": 3.21, "r²SCAN_gap_with_the_coupling_eV": 3.09, "valence_top_at": "Γ", "conduction_bottom_at": "Γ", "valence_spin_splitting_meV": 0, "valence_spin_splitting_coefficient_α_eV_Å": 0, "conduction_spin_splitting_meV": 0, "conduction_spin_splitting_coefficient_α_eV_Å": 0}, "ground_state": {"method": "r²SCAN+rVV10", "program": "dft", "energy_above_hull_meV_per_atom": 14, "magnetic_order": "none"}, "notes_on_the_results": {"notes": ["Without the coupling, neither edge is a threefold level that lies clear of the other bands, so no split-off energy is given.", "The remaining notes are on the crystal's structure and ground state.", "The crystal lies 14 meV per atom above another structure of this formula, one from our own calculations in space group I4/m."]}, "run_times": {"this_property": ["r²SCAN single point, 2 runs (6 atoms): 6 s (60 k-points) and 12 s (240 k-points) on 4 vCPUs (Intel Xeon).", "r²SCAN single point with band energies, 2 runs (6 atoms, 60 k-points): 6 s (bands at 5 k-points) and 18 s (bands at 134 k-points) on 4 vCPUs (Intel Xeon).", "r²SCAN+SOC single point with band energies (6 atoms, 60 k-points, with a search for the band edges over many further k-points): 17 s on 16 vCPUs (Intel Xeon).", "Together these used 7.3 vCPU-minutes."]}}